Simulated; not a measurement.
{"material": "amorphous SiO₂/largely crystalline HfO₂ with an oxide layer of 75% Pb and 25% Cs", "family": "dipole layers between amorphous silica and largely crystalline hafnia", "design": {"dopant": "Cs", "codopant": "Pb", "share": 75}, "added_cations_1e14_per_cm2": {"Cs": 1.81, "Pb": 5.44}, "method": "Learned potentials made this structure. NEP89 quenched the two films, and PET-MAD relaxed them, and then, with every mass set to 25 u, melted the middle of the stack at 5000 K, held it at 3200 K for 4.5 ps, cooled it to 1400 K in 9 ps and then to 100 K, and relaxed it. r²SCAN at 500 eV (PAW, Γ point, dipole correction) then relaxed it for up to 12 steps, towards 0.12 eV/Å. Atoms tagged 0 stayed where the potentials put them, and those tagged 2 moved as one body. The undoped stacks' and crystalline oxides' values were calculated beforehand in the DFT code, with the same PAW files. A threshold shift is the vacuum step of a blank, which is the same stack with a layer of HfO₂, less this stack's.", "check_against_measurements": "This method missed its check: for six elements, differences between mean shifts were 0.32 V off, where 0.25 was allowed and predicting no change gives 0.44. That supports a large change's direction, and not its size. The other quantities are unchecked. No measured shift was compared for Cs. No measured shift was compared for Pb.", "limits": "There is no silicon channel, gate metal or fixed charge, and the layer was put at the interface by hand. The potentials have no explicit long-range electrostatics. PET-MAD's energies favour large dipoles more than r²SCAN's do, so it probably exaggerates differences between layers. The slab's free faces can set its gap. The melt's height is fixed by an assumed volume for each oxide, which the added thickness mostly repeats.", "note": "This is one small glass. Its step scatters from glass to glass by 0.6 to 1.2 V, depending on the layer, so only the mean of many is a prediction. A state's shares are as the DFT code divides it among the atoms, and another division would give other shares.", "zero_of_the_shifts": "The blank only adds HfO₂ to HfO₂, which should shift nothing, yet its vacuum step lies 0.26 ± 0.05 V from that of the stack with no layer, for an unknown cause. So the zero of these shifts is unsure by about that much, and those from the blank were mostly more negative than the measured ones.", "threshold_shift_of_all_cells_V": {"mean": -1.32, "standard_error": 0.08, "cells": 127, "mean_from_the_stack_with_no_layer": -1.052}, "r2SCAN": {"vacuum_step_hafnia_less_silica_eV": 0.221, "slab_gap_eV": 2.928, "highest_filled_state_shares": {"O": 0.95, "Si": 0.0, "Hf": 0.05, "Pb": 0.0, "Cs": 0.0}, "lowest_empty_state_shares": {"O": 0.39, "Si": 0.01, "Hf": 0.03, "Pb": 0.57, "Cs": 0.01}, "threshold_shift_V": -2.046, "largest_force_left_eV_per_angstrom": 0.07, "dopants": {"Cs": {"effective_coordination_number": 6.02, "oxygen_bond_angstrom": 3.062, "share_of_its_oxygens_on_Si": 0.85, "share_of_its_oxygens_on_Hf": 0.15}, "Pb": {"effective_coordination_number": 3.04, "oxygen_bond_angstrom": 2.274, "share_of_its_oxygens_on_Si": 0.29, "share_of_its_oxygens_on_Hf": 0.71}}, "Si_O_Si_bridges": 45, "oxygens_on_one_Si": 6, "O_O_bonds": 0}, "structure_from_the_learned_potentials": {"cell_angstrom": [10.5, 10.5, 30.0], "elements": "O Si O O O O O O Si Si O O O Si O O O Si O O Si O O O Si Si O Si Si Si Si O O O O O O Si Si O Si O Si O O O O O Si Si O O O Si O O O Si O O Si O Si O O Si Si O O O O O Hf O O O Hf O O O O O O O O O Hf O Hf O O O O O O O Hf O O O O O Hf O Hf O O O Hf O Hf Hf Hf O O O Hf O Hf Hf O O O Hf Hf O Hf O Hf O O Hf O O O Hf O Hf Hf Hf O Hf O O Pb O Pb Cs Pb O Pb O Pb Cs O O O O Pb", "tags": "110000110001111101010001101100011000100010010101110001001001010101101000212111222211222212122122111221111212222212121111211221222122111112122111111111111111111", "positions_angstrom": [[0.438, 2.783, 9.979], [0.722, 1.296, 9.414], [7.84, 9.416, 5.783], [8.157, 5.403, 7.572], [1.144, 0.239, 6.03], [3.814, 4.537, 5.77], [7.426, 8.841, 10.164], [6.959, 0.924, 9.735], [5.002, 1.686, 6.305], [2.759, 5.348, 6.733], [5.724, 2.92, 5.559], [4.527, 1.355, 12.34], [5.076, 9.869, 10.547], [5.028, 10.313, 12.149], [5.928, 6.566, 12.655], [3.424, 5.743, 12.268], [7.448, 3.324, 9.081], [10.292, 3.847, 11.017], [1.737, 1.59, 8.152], [8.488, 0.369, 14.499], [8.158, 5.497, 5.944], [0.932, 2.723, 5.832], [3.029, 6.828, 6.151], [9.323, 4.774, 10.043], [8.647, 8.446, 11.151], [9.995, 9.21, 8.835], [0.931, 4.872, 11.667], [2.269, 4.56, 12.542], [6.322, 9.556, 6.349], [4.019, 7.942, 6.767], [8.679, 4.283, 8.622], [5.137, 5.729, 10.202], [10.396, 8.381, 16.14], [1.177, 5.092, 6.632], [6.14, 9.698, 7.967], [0.122, 8.522, 5.787], [6.525, 10.428, 12.747], [4.744, 5.787, 8.629], [5.435, 4.437, 6.014], [9.903, 0.354, 8.885], [4.996, 5.524, 11.835], [5.652, 0.36, 5.688], [0.051, 3.935, 6.409], [5.356, 3.993, 12.274], [9.838, 3.474, 7.804], [5.014, 2.723, 10.126], [8.956, 8.503, 7.823], [9.971, 8.402, 10.232], [7.846, 9.863, 13.477], [6.242, 2.264, 9.175], [4.578, 7.365, 8.203], [5.369, 8.294, 5.935], [9.338, 4.465, 5.456], [7.484, 6.851, 13.291], [8.583, 6.984, 5.544], [2.973, 9.179, 6.676], [1.271, 0.469, 10.687], [1.333, 9.26, 6.633], [5.412, 1.902, 7.85], [2.905, 3.235, 11.803], [9.041, 8.372, 6.201], [7.445, 8.36, 13.992], [1.845, 1.586, 6.532], [8.37, 7.066, 11.921], [5.596, 4.886, 7.576], [4.447, 2.777, 11.623], [6.386, 9.922, 9.558], [3.397, 1.702, 6.122], [8.941, 9.629, 12.245], [3.217, 5.222, 8.315], [0.969, 8.95, 8.19], [6.674, 5.241, 5.315], [6.464, 7.784, 24.259], [2.566, 7.52, 15.013], [10.421, 6.045, 24.632], [1.182, 6.1, 20.67], [0.023, 0.721, 20.525], [9.722, 2.521, 21.051], [2.363, 9.541, 24.679], [5.168, 9.532, 24.628], [2.681, 4.286, 22.855], [10.462, 4.297, 22.669], [6.374, 9.482, 20.064], [2.835, 2.553, 16.935], [2.363, 6.035, 24.673], [7.937, 0.787, 22.868], [6.463, 0.784, 24.255], [7.609, 9.537, 24.685], [10.362, 4.437, 20.564], [10.468, 0.788, 22.672], [2.0, 5.873, 17.186], [10.413, 2.548, 24.623], [2.687, 0.786, 22.864], [9.252, 6.107, 21.123], [5.218, 7.778, 22.67], [7.94, 7.791, 22.874], [1.695, 7.884, 16.703], [2.025, 4.294, 14.113], [6.683, 2.236, 20.178], [5.21, 4.283, 22.662], [2.357, 2.54, 24.674], [2.573, 9.658, 17.223], [5.361, 0.859, 20.558], [3.987, 9.569, 20.977], [2.749, 4.386, 16.021], [10.47, 7.802, 22.679], [1.716, 1.06, 19.424], [7.934, 4.292, 22.862], [3.801, 6.035, 23.145], [7.604, 2.537, 24.674], [9.052, 6.041, 23.158], [1.213, 4.289, 24.252], [2.678, 6.017, 19.35], [5.216, 0.78, 22.667], [1.502, 7.845, 18.855], [5.166, 6.028, 24.624], [5.286, 7.589, 20.516], [4.25, 0.77, 18.782], [0.004, 7.742, 20.538], [8.156, 9.503, 19.149], [5.162, 2.536, 24.621], [3.867, 6.207, 21.007], [9.384, 0.535, 18.881], [1.219, 7.791, 24.262], [1.214, 0.79, 24.257], [4.507, 4.812, 15.548], [3.803, 9.536, 23.151], [7.609, 6.034, 24.683], [9.047, 2.541, 23.149], [6.416, 6.094, 19.848], [10.419, 9.549, 24.643], [3.798, 2.537, 23.144], [3.924, 2.328, 20.901], [3.9, 4.535, 18.542], [4.008, 7.753, 18.959], [7.12, 4.135, 19.561], [7.909, 9.38, 17.144], [6.459, 4.285, 24.25], [2.695, 9.585, 19.385], [9.056, 9.541, 23.163], [2.688, 7.789, 22.867], [3.023, 2.681, 19.121], [1.573, 3.95, 19.529], [6.612, 3.99, 17.731], [4.588, 7.91, 14.587], [9.199, 9.554, 21.022], [9.716, 0.101, 16.425], [2.44, 8.152, 10.713], [4.062, 0.683, 16.554], [9.678, 2.938, 12.2], [0.36, 1.096, 12.642], [9.196, 7.833, 18.988], [5.519, 5.79, 17.318], [7.219, 3.145, 14.681], [7.913, 5.84, 14.387], [4.079, 9.32, 12.942], [8.993, 4.33, 19.163], [1.201, 9.466, 20.726], [8.598, 7.199, 16.717]]}, "structure_after_r2SCAN": {"cell_angstrom": [10.5, 10.5, 30.0], "elements": "O Si O O O O O O Si Si O O O Si O O O Si O O Si O O O Si Si O Si Si Si Si O O O O O O Si Si O Si O Si O O O O O Si Si O O O Si O O O Si O O Si O Si O O Si Si O O O O O Hf O O O Hf O O O O O O O O O Hf O Hf O O O O O O O Hf O O O O O Hf O Hf O O O Hf O Hf Hf Hf O O O Hf O Hf Hf O O O Hf Hf O Hf O Hf O O Hf O O O Hf O Hf Hf Hf O Hf O O Pb O Pb Cs Pb O Pb O Pb Cs O O O O Pb", "tags": "110000110001111101010001101100011000100010010101110001001001010101101000212111222211222212122122111221111212222212121111211221222122111112122111111111111111111", "positions_angstrom": [[0.429, 2.785, 9.957], [0.723, 1.293, 9.423], [7.84, 9.416, 5.783], [8.157, 5.403, 7.572], [1.144, 0.239, 6.03], [3.814, 4.537, 5.77], [7.392, 8.829, 10.138], [6.958, 0.922, 9.735], [5.002, 1.686, 6.305], [2.759, 5.348, 6.733], [5.724, 2.92, 5.559], [4.54, 1.365, 12.317], [5.016, 9.893, 10.477], [4.968, 10.308, 12.087], [5.884, 6.616, 12.587], [3.4, 5.74, 12.255], [7.448, 3.324, 9.081], [10.292, 3.859, 10.992], [1.737, 1.59, 8.152], [8.416, 0.438, 14.349], [8.158, 5.497, 5.944], [0.932, 2.723, 5.832], [3.029, 6.828, 6.151], [9.32, 4.788, 10.026], [8.618, 8.425, 11.114], [9.995, 9.21, 8.835], [0.934, 4.891, 11.589], [2.241, 4.557, 12.502], [6.322, 9.556, 6.349], [4.019, 7.942, 6.767], [8.679, 4.283, 8.622], [5.127, 5.716, 10.193], [10.124, 8.448, 15.871], [1.177, 5.092, 6.632], [6.14, 9.698, 7.967], [0.122, 8.522, 5.787], [6.479, 10.334, 12.639], [4.744, 5.787, 8.629], [5.435, 4.437, 6.014], [9.903, 0.354, 8.885], [4.969, 5.526, 11.827], [5.652, 0.36, 5.688], [0.051, 3.935, 6.409], [5.343, 4.004, 12.27], [9.838, 3.474, 7.804], [5.019, 2.737, 10.115], [8.956, 8.503, 7.823], [9.95, 8.376, 10.208], [7.804, 9.845, 13.403], [6.244, 2.264, 9.176], [4.578, 7.365, 8.203], [5.369, 8.294, 5.935], [9.338, 4.465, 5.456], [7.437, 6.835, 13.22], [8.583, 6.984, 5.544], [2.973, 9.179, 6.676], [1.25, 0.471, 10.702], [1.333, 9.26, 6.633], [5.412, 1.902, 7.85], [2.902, 3.242, 11.762], [9.041, 8.372, 6.201], [7.441, 8.337, 13.947], [1.845, 1.586, 6.532], [8.344, 7.041, 11.865], [5.596, 4.886, 7.576], [4.444, 2.79, 11.61], [6.364, 9.928, 9.554], [3.397, 1.702, 6.122], [8.917, 9.609, 12.193], [3.217, 5.222, 8.315], [0.969, 8.95, 8.19], [6.674, 5.241, 5.315], [6.139, 7.79, 23.993], [2.348, 7.76, 14.74], [10.095, 6.051, 24.366], [0.86, 6.119, 20.387], [-0.297, 0.74, 20.289], [9.395, 2.538, 20.788], [2.037, 9.547, 24.414], [4.842, 9.538, 24.363], [2.356, 4.292, 22.59], [10.136, 4.303, 22.403], [6.054, 9.487, 19.811], [2.647, 2.508, 16.704], [2.038, 6.041, 24.408], [7.611, 0.793, 22.602], [6.137, 0.79, 23.99], [7.283, 9.543, 24.42], [10.067, 4.441, 20.298], [10.142, 0.794, 22.406], [1.69, 5.959, 16.883], [10.088, 2.554, 24.357], [2.361, 0.792, 22.598], [8.928, 6.1, 20.843], [4.892, 7.784, 22.405], [7.614, 7.797, 22.609], [1.414, 7.946, 16.429], [1.915, 4.267, 14.039], [6.397, 2.223, 19.976], [4.885, 4.289, 22.397], [2.031, 2.546, 24.408], [2.232, 9.729, 16.996], [5.062, 0.86, 20.318], [3.665, 9.56, 20.722], [2.638, 4.423, 15.967], [10.144, 7.808, 22.414], [1.392, 1.096, 19.179], [7.608, 4.298, 22.597], [3.476, 6.041, 22.88], [7.279, 2.543, 24.408], [8.726, 6.047, 22.893], [0.888, 4.295, 23.986], [2.345, 6.062, 19.065], [4.891, 0.786, 22.402], [1.19, 7.877, 18.592], [4.841, 6.034, 24.358], [4.955, 7.614, 20.271], [3.948, 0.754, 18.551], [-0.319, 7.752, 20.281], [7.834, 9.546, 18.908], [4.836, 2.542, 24.356], [3.532, 6.229, 20.712], [9.052, 0.594, 18.653], [0.894, 7.797, 23.996], [0.888, 0.796, 23.991], [4.314, 5.016, 15.345], [3.477, 9.542, 22.885], [7.284, 6.04, 24.418], [8.721, 2.547, 22.883], [6.102, 6.099, 19.651], [10.093, 9.555, 24.377], [3.472, 2.543, 22.879], [3.618, 2.346, 20.628], [3.52, 4.587, 18.122], [3.708, 7.781, 18.67], [6.861, 4.139, 19.427], [7.648, 9.471, 16.901], [6.134, 4.291, 23.985], [2.374, 9.606, 19.144], [8.73, 9.547, 22.897], [2.362, 7.795, 22.602], [2.703, 2.659, 18.873], [1.279, 3.971, 19.247], [6.257, 3.96, 17.63], [4.423, 7.907, 14.521], [8.876, 9.575, 20.758], [9.564, 0.176, 16.327], [2.348, 8.104, 10.784], [3.807, 0.637, 16.322], [9.672, 2.958, 12.171], [0.297, 1.116, 12.665], [8.876, 7.881, 18.734], [5.355, 5.864, 17.19], [7.057, 3.138, 14.787], [7.844, 5.77, 14.268], [3.994, 9.334, 12.86], [8.701, 4.326, 18.882], [0.879, 9.486, 20.47], [8.341, 7.27, 16.494]]}, "run_times": ["melt and quench of 2 cells with the learned potential PET-MAD, 64 runs (159 atoms): 3,173 to 6,071 s each on 4 vCPUs (AMD EPYC).", "r²SCAN relaxation, 127 runs (159 atoms): 117 to 1,198 s each on 16 vCPUs (AMD EPYC, Intel Xeon).", "HSE06 single point, 4 runs (159 atoms): 474 to 796 s each on 16 vCPUs (AMD EPYC, Intel Xeon)."]}